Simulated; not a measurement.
{"material": "amorphous Sn₅₇Ga₂₀In₁₇Zn₆ oxide", "family": "amorphous oxide semiconductors", "design": {"base": "Sn", "second": "Zn", "second_percent": 6, "third": "Ga", "third_percent": 20, "fourth": "In", "fourth_percent": 17}, "nominal_atomic_percent": {"Ga": 7.26, "In": 6.17, "O": 63.7, "Sn": 20.69, "Zn": 2.18}, "method": "The learned potential PET-MAD-S 1.6 cooled 6 melts of about 102 atoms (starting temperature 3500 to 4100 K) at 76 to 91 K/ps, with its pressure corrected to DFT's, to 45% of their starting temperature, and then to 300 K in a few ps. r²SCAN+rVV10 then relaxed each glass's atoms and volume at 0 K. Springs kept the hot anions from pairing. So fast a quench leaves more disorder than a real glass has, and the composition may really crystallise or unmix. VASP then calculated the cells in r²SCAN+rVV10 at one k-point, without spin. A cell counts as relaxed if no force is over 0.15 eV/Å. A learned potential proposes how the ions follow a strain or a field, and directions in which it slides are pinned. That can leave one cell's modulus a fifth too high. The moduli are Voigt's averages, an upper bound. Neighbours are counted within 1.32 times the cation's usual distance to its three nearest anions, and their means are over the cations. The mean bond length averages each kind of bond's median. The formation energy is from the elements' crystals and molecules, whose runs had their own cutoff and k-meshes, with no correction. The electrons' responses are plain r²SCAN's. ε∞ is from our DFT code, by perturbation theory on a 3×3×3 mesh, with the cells as VASP had relaxed them. The ions' part of κ is VASP's, with Born charges from a finite field at one k-point. The spectrum is VASP's, of independent electrons on a 3×3×3 mesh, with the empty bands raised by HSE06's shift. Tauc's line is fitted where α is 30,000 to 200,000 per cm, and no gap is given where it ends well below the cells' lowest transitions. The index is at 633 nm, from our DFT code's ε∞, with that spectrum's dispersion.", "check_against_measurements": {"summary": "Against measurements on dense films and bulk glasses of oxides and oxynitrides, this method's mean error, and its root-mean-square error in a change, were: density 1% low and 5% (45 cases); Young's modulus 18% low and 21% (29 cases); index 1% high and 3% (34 cases); dielectric constant κ 3% low and 37% (76 cases); Tauc gap 13% low and 23% (31 cases, and 1 with no value). Over amorphous materials of all sorts, they were 1% high and 2% for 50 bond lengths, and 1% high and 13% for 53 coordination numbers. No formation energy or thermal conductivity was compared. Those cases had ε∞ from VASP's finite field at one k-point, so the index and κ with our DFT code's ε∞ haven't been compared with measurements.", "properties": {"density": {"bar": "met", "least_change_taken_as_resolved": "12%"}, "Young's modulus": {"bar": "missed, with an error in a change of 21% (23% among films), against a bar of 11% and 64% for predicting no change", "least_change_taken_as_resolved": "26%"}, "refractive index": {"bar": "missed, with an error in a change of 4.1% among films, against a bar of 3.5% and 19% for predicting no change", "least_change_taken_as_resolved": "7%"}, "dielectric constant κ": {"bar": "missed, with an error in a change of 37% (45% among films), against a bar of 15% and 90% for predicting no change", "least_change_taken_as_resolved": "57%"}, "mean bond length": {"bar": "missed, with an error in a change of 2.7% among films, against a bar of 2% and 22% for predicting no change", "least_change_taken_as_resolved": "4%"}, "mean coordination number": {"bar": "missed, with an error in a change of 13% (15% among films), against a bar of 10% and 69% for predicting no change", "least_change_taken_as_resolved": "17%"}}}, "density_g_per_cm3": {"mean": 6.441, "standard_error": 0.041, "cells": 6}, "youngs_modulus_gpa": {"mean": 135.374, "standard_error": 2.601, "cells": 6}, "refractive_index": {"mean": 2.11, "standard_error": 0.009, "cells": 4}, "static_dielectric_constant": {"mean": 14.255, "standard_error": 0.697, "cells": 4}, "mean_coordination": {"mean": 5.579, "standard_error": 0.055, "cells": 6}, "mean_bond_length_angstrom": {"mean": 2.055, "standard_error": 0.004, "cells": 6}, "formation_energy_ev_per_atom": {"mean": -1.803, "standard_error": 0.005, "cells": 6}, "reuss_lower_bound_on_youngs_modulus_gpa": 127.787, "neighbours": {"Ga": {"O": {"number": 4.75, "median_distance_angstrom": 1.91}}, "In": {"O": {"number": 5.816, "median_distance_angstrom": 2.157}}, "O": {"Ga": {"number": 0.539, "median_distance_angstrom": 1.91}, "In": {"number": 0.57, "median_distance_angstrom": 2.157}, "Sn": {"number": 1.91, "median_distance_angstrom": 2.068}, "Zn": {"number": 0.16, "median_distance_angstrom": 2.028}}, "Sn": {"O": {"number": 5.881, "median_distance_angstrom": 2.068}}, "Zn": {"O": {"number": 4.769, "median_distance_angstrom": 2.028}}}, "notes_on_the_results": {"remarks": ["HSE06's highest filled and lowest empty levels at Γ, which may be a defect's, lie 2.61, 2.37, 2.21, 2.37 eV apart in the cells. It puts the six levels on each side of the gap 1.13 eV further apart, on average, than r²SCAN does.", "No Tauc gap is given, since the fitted line ends below the cells' lowest transitions.", "The cells' own indices are 2.102, 2.110, 2.094, 2.133, and those cells' mean density is 6.462 g/cm³."]}, "run_times": ["r²SCAN response to a field in our DFT code, 4 runs (99 to 102 atoms): 28 to 37 s each on one H100."]}